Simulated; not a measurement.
{"formula": "Ca2CoH5", "space_group": "I4mm", "property": "spin–orbit splittings at the band edges", "method": {"name": "r²SCAN with spin–orbit coupling", "program": "dft", "known_error": "In our tests on 11 semiconductors with no atom heavier than tellurium, r²SCAN's split-off energies were typically 5% under the measured ones (in Carrier and Wei, arXiv:cond-mat/0403409), while its gaps are usually too narrow, and its spin splittings have had only one test against measurement (Sakano et al., arXiv:1205.3005)."}, "notes": ["The bands, and so the gap, were made self-consistent with spin–orbit coupling, with no atom moved.", "Coordinates of k are in the reciprocal axes of the conventional cell.", "The remaining notes are on the crystal's structure and ground state.", "r²SCAN puts the magnetic metals Cr, Fe and Co too low in energy beside many of their compounds, so this crystal's energy above the hull may be too high."], "caution": "Some of these results are doubtful; see the notes after them.", "values": {"r²SCAN_gap_without_the_coupling_eV": 0.48, "r²SCAN_gap_with_the_coupling_eV": 0.48, "valence_top_at": "near k = (0.51, 0.49, 0)", "conduction_bottom_at": "near k = (0.51, 0.49, 0)", "valence_spin_splitting_meV": 2, "valence_spin_splitting_coefficient_α_eV_Å": 0.09, "conduction_spin_splitting_meV": 1, "conduction_spin_splitting_coefficient_α_eV_Å": "under 0.05"}, "structure": {"cell": {"a": 4.911, "c": 7.104}, "sites": [["Ca", "4b", 0, 0.5, 0], ["Co", "2a", 0, 0, 0.2386], ["H", "2a", 0, 0, 0.0112], ["H", "8c", 0.2226, 0.2226, 0.2562]], "relaxed_in": "r²SCAN", "starting_structure": "a calculated one, made by putting other elements into a structure from the Materials Project or the Crystallography Open Database and relaxing it with the learned potential PET-OMat"}, "ground_state": {"method": "r²SCAN", "program": "dft", "energy_above_hull_meV_per_atom": 21, "magnetic_order": "none"}, "notes_on_the_results": {"notes": ["r²SCAN's gap with the coupling, 0.48 eV, is well under HSE06's with spin–orbit coupling, 1.24, which can make the spin splittings many times too large.", "Without the coupling, neither edge is a threefold level that lies clear of the other bands, so no split-off energy is given.", "Spins at the valence edge: the band's two branches lie 2.2 meV apart. The edge lies 0.012 Å⁻¹ from the zone-boundary point k = (0.5, 0.5, 0), where time reversal makes them meet, and under 1 meV higher than the band there. Near that point they part by 2αk, with a linear coefficient α of 0.09 eV Å along [1 −1 0] and next to nothing across it. The spins keep mostly to one axis, along [1 1 0]. Their component along it makes up 99% of their squared length, with each direction of k weighted by its splitting squared. The points that are equivalent to it, or nearly, have other axes, and over them all the share is 50%. Rashba's pattern makes up 40% of the spins' squared length, with the same weights.", "Spins at the conduction edge: the band's two branches lie within 1 meV of each other. Near the zone-boundary point k = (0.5, 0.5, 0) they have no splitting that is linear in k, or one with a coefficient under 0.05 eV Å. The fit gives about 0.035, which is too small to be resolved here.", "The remaining notes are on the crystal's structure and ground state.", "In r²SCAN, a gap as narrow as this crystal's is often half the real one, or less."]}, "run_times": {"this_property": ["r²SCAN+SOC single point with band energies (8 atoms, 200 k-points, with a search for the band edges over many further k-points): 9 s on 16 vCPUs (AMD EPYC)."]}}